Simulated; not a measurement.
{"formula": "CaZnGa3", "space_group": "I-4m2", "property": "electron–phonon coupling and superconductivity", "method": {"name": "Harmonic phonons and their coupling to the electrons by linear response in r²SCAN, without spin–orbit coupling, and then the isotropic Eliashberg equations, with an assumed μ* of 0.13, the conventional value (arXiv:cond-mat/9604124), which we take at the phonons' root mean square energy", "program": "dft", "known_error": "In our tests on 39 superconductors it gave 0.3 to 5.5 times the measured transition temperature, and typically 1.3 times, on 20 its λ was typically 1.5 times the value inferred from experiment, and a few metals that hardly superconduct, or don't, got transitions of up to 12 K."}, "notes": ["The mesh of phonons stands for a supercell 12 Å wide. The electrons' smearing of 0.4 eV, with which the phonons were calculated, can hide a weak charge-density wave. For the sums over the Fermi surface, the phonons and their coupling were interpolated onto a much denser mesh.", "A transition temperature of zero means that none was found down to 0.1 K."], "structure": {"cell": {"a": 4.173, "c": 10.936}, "sites": [["Ca", "2a", 0, 0, 0], ["Zn", "2c", 0, 0.5, 0.25], ["Ga", "2d", 0, 0.5, 0.75], ["Ga", "4e", 0, 0, 0.3874]], "relaxed_in": "r²SCAN", "starting_structure": "a calculated one from the Alexandria database"}, "values": {"electron_phonon_coupling_lambda": 0.33, "lambda_by_the_element_that_moves": {"Ca": 0.05, "Zn": 0.08, "Ga": 0.2}, "three_lowest_branches_share_of_lambda_percent": 37, "most_strongly_coupled_share_of_the_zone_that_gives_half_of_lambda_percent": 31, "superconducting_temperature_K": 0.0, "superconducting_temperature_at_other_mu_star_K": {"0.10": 0.15, "0.16": 0}, "superconducting_temperature_anisotropic_K": 0.0, "sommerfeld_coefficient_with_phonon_enhancement_mJ_per_K2_per_mol_of_formula_units": 3.1, "states_of_both_spins_at_fermi_level_per_eV_per_atom": 0.2, "plasma_energy_eV": 5.2, "root_mean_square_fermi_speed_1e6_m_per_s": 0.99, "coupling_weighted_logarithmic_mean_phonon_energy_meV": 13, "coupling_weighted_root_mean_square_phonon_energy_meV": 17, "lambda_times_mean_square_phonon_energy_meV2": 90, "phonon_energy_below_which_half_of_lambda_lies_meV": 15, "highest_phonon_energy_meV": 32}, "ground_state": {"method": "r²SCAN", "program": "dft", "energy_above_hull_meV_per_atom": 0, "magnetic_order": "none"}, "notes_on_the_results": {"notes": ["With an eighth of the points on the mesh for the Fermi surface, λ comes out within 1%. The full mesh's density of states is within 3% of the converged one. The phonons' own mesh wasn't refined. At q = (0.5, 0, 0.5) in the reciprocal axes of the cell that is given, where a distortion would double the primitive cell, the phonons are merely interpolated, so an instability there could be missed."]}, "run_times": {"this_property": ["r²SCAN single point, 2 runs (5 atoms): 6 s (128 k-points) and 12 s (864 k-points) on 4 vCPUs (Intel Xeon).", "r²SCAN relaxation, 2 runs (5 atoms, 5 steps): 13 s (400 k-points) and 22 s (864 k-points) on 4 vCPUs (Intel Xeon).", "r²SCAN DFPT electron–phonon coupling with its ground state, Boltzmann resistivity and Eliashberg equations (5 atoms, 432 k-points, 16-point q-mesh, 8,192-point fine k- and q-mesh): 36 min on 16 vCPUs (Intel Xeon).", "Together these used 9.6 vCPU-hours."]}}